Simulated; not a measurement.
{"formula": "HgCdTe2", "space_group": "Pmn2_1", "property": "point defect", "of": {"defect": "interstitial H"}, "method": {"name": "HSE06 supercell at one k-point, with the atoms held where r²SCAN+rVV10 left them after a search in PBEsol, and corrected for its size", "program": "VASP 6.6.1, with our DFT code for the band gap and the permittivities, and pydefect 0.10.1 for the correction", "known_error": "Hydrogen's levels were 0.09 eV from measured ones on average in eight semiconductors."}, "notes": ["Charges from +1 to −1 were calculated, in a supercell of 48 atoms whose images lie 11.0 Å apart. There, at one mean-value k-point, away from Γ, VASP relaxed twelve defect structures with PBEsol, and then, with r²SCAN+rVV10, the best at each charge that the defect held. A relaxation stops, often at its first step in the second functional, once it is predicted to gain under 4 meV more in the first or 8 meV in the second, and that gain is counted. One that runs out of steps may have up to 50 meV left. The size correction (after Kumagai and Oba) uses a static permittivity of 13.5 to 14.5 by axis, from our DFT code's perturbation theory with r²SCAN. That functional gives this crystal a direct gap of only 0.34 eV, so the permittivity is a rough one, from a coarse k-mesh that avoids the points of high symmetry.", "A shallow level's depth isn't the hybrid's own, since the model takes its mass and permittivity from the study in r²SCAN.", "The remaining notes are on the crystal's structure and ground state.", "The ground state's two gaps alone don't show whether spin–orbit coupling has inverted the bands.", "With spin–orbit coupling a gap in r²SCAN+rVV10 is usually too narrow, unless the bands are inverted, so it needn't be nearer the real one than the gap without."], "caution": "Some of these results are doubtful; see the notes after them.", "structure": {"cell": {"a": 4.604, "b": 7.965, "c": 7.568}, "sites": [["Hg", "2a", 0, 0.0829, 0], ["Cd", "2a", 0, 0.4177, 0.4997], ["Te", "2a", 0, 0.0841, 0.3739], ["Te", "2a", 0, 0.4173, 0.8729]], "relaxed_in": "r²SCAN+rVV10", "starting_structure": "a calculated one from the Alexandria database"}, "values": {"host_band_gap_eV": 0.72, "stable_charges": [1, 0], "transition_levels": [{"charges": "+1/0", "above_valence_band_eV": 0.72, "below_conduction_band_eV": 0.0, "kind": "shallow donor"}]}, "ground_state": {"method": "r²SCAN+rVV10", "program": "our DFT code", "energy_above_hull_meV_per_atom": 9, "magnetic_order": "none"}, "notes_on_the_results": {"notes": ["VASP then ran HSE06 on three of the defect's structures and on the perfect cell, with the atoms held. Those are the states that were stable in r²SCAN or might become so, and the hybrid hasn't tested any other charge. The valence-band top is the perfect cell's highest level, moved by r²SCAN's step from its k-point to the true top, and the gap of 0.7 eV is HSE06's by our DFT code. These values leave out spin–orbit coupling, which narrows the ground state's gap by 0.23 eV.", "As the Fermi level rises through the gap, the defect's charge goes from +1 to 0. (+1/0) is shallow: no deeper state of its electron was found, and a hydrogen-like model with a calculated band mass of 0.065 free-electron masses binds it by under 0.01 eV. No negative state was found to be stable in the gap (though the crossing (+1/−1) lies only 0.35 eV inside the conduction band).", "Counting from the valence-band top, the study from r²SCAN+rVV10's energies, in the same gap, has (+1/0) shallow, under 0.01 eV from the conduction-band bottom by a hydrogen-like model.", "At a charge of +1, it has 1 Te at 1.70 Å, and one Hg atom has moved 0.7 Å away from it.", "Only its likeliest places were calculated, so a lower one may have been missed. With so narrow a gap in r²SCAN the bands are far from parabolic, so the band mass is rough, and so is a shallow level's depth. Only the nearest neighbours are listed, so longer bonds may be left out.", "Another form of this crystal is 5 meV per atom lower, so this one may be unstable to a distortion that this supercell can't hold.", "The remaining notes are on the crystal's structure and ground state.", "In r²SCAN+rVV10, a gap as narrow as this crystal's is often half the real one, or less."]}, "run_times": {"this_property": ["Our DFT code, r²SCAN single point, 2 runs (8 atoms): 10 s (45 k-points) and 20 s (144 k-points) on 4 vCPUs.", "Our DFT code, r²SCAN single point with band energies (8 atoms, 90 k-points, bands at 111 k-points): 14 s on 16 vCPUs (AMD EPYC).", "Our DFT code, r²SCAN single point with band energies, 2 runs (8 atoms, 90 k-points, bands at 4 k-points): 15 to 18 s each on 4 vCPUs (AMD EPYC).", "Our DFT code, HSE06 single point (8 atoms, 54 k-points): 1.8 min on 16 vCPUs (AMD EPYC).", "Our DFT code, r²SCAN single point with band energies (8 atoms, 72 k-points, bands at 4 k-points): 15 s on 4 vCPUs (AMD EPYC).", "Our DFT code, r²SCAN DFPT permittivity and Born charges with their ground state (8 atoms, 45 k-points): 3.0 min on 16 vCPUs (AMD EPYC).", "Our DFT code, r²SCAN DFPT Γ-point phonons with their ground state (8 atoms, 45 k-points): 15 min on 16 vCPUs (AMD EPYC).", "pydefect, finite-size charge corrections, 16 runs: 2 to 4 s each on 4 vCPUs, summing to 41 s.", "Its runs, timed or not, include those on the perfect crystal, and the semilocal search for the defect's structures."]}}